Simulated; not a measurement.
{"property": "migration barrier of a dopant or an impurity", "host": "ZrSiO4", "host_structure": "zircon-type", "guest": "In", "defect": "interstitial In", "charge": 3, "unpaired_electrons": 0, "choice_of_charge": "A rough first look in r²SCAN tried the charges +3 and +1. This one was taken as the lowest of those over part of the gap. It needn't be the stable one at a given Fermi level.", "definition": "The highest point of the lowest path that was found on which the guest can travel without end in at least one direction, counted from the defect's lowest form (a form is a relaxed local minimum), at a fixed charge and spin. As for diffusion in equilibrium, the path needn't pass through that form, though a guest that starts there has to get out of it first. The guest may take a host atom's site while that atom stays beside it (within 3.3 Å for the lowest form, unless the path has a lower one, and about 4.7 Å on the way, or 0.3 Å more in the larger cell). It leaves out the energy to form the defect, and any trapping at others.", "method": "Plane-wave PAW DFT in our DFT code, on the host's r²SCAN lattice, with the supercell fixed and all atoms free. Forms were relaxed from many starts and joined by climbing-image elastic bands, in r²SCAN at 420 eV, in 96 sites with one mean-value k-point. The search then went on from its low forms and hops in 324 sites with the Γ point. In all it took 88 relaxations and 52 bands in r²SCAN. r²SCAN's barrier is from single points on the deciding structures, at 520 eV with one mean-value k-point. HSE06's adds to each of those the change from r²SCAN to HSE06 in the 96-site cell, where both relaxed the forms and the bands. HSE06 had no search of its own. The barrier has no spin polarisation. Single points at 420 eV, with the searches' k-points, then tested the lowest form and the highest saddle against r²SCAN's triplet and, if that lay under 2.5 eV above, against a start with opposite spins. Warnings about magnetism can come from those. A charged cell has a uniform background, and no correction, which would nearly cancel in a barrier. There is no zero-point, thermal, spin–orbit or added dispersion term.", "known_errors": "Against measured barriers of interstitials, r²SCAN missed 13 in covalent semiconductors, mostly silicon, by 0.11 eV on average (at worst 0.75 too low); 5 of H, Li and He in TiO₂, SnO₂ and In₂O₃ by 0.42 eV on average (at worst 1.15 too low); and 10 loosely measured ones, most in nitrides, by 0.43 eV on average (at worst 1.15 too low). HSE06 did about as well. None was of a halogen or in HfO₂, ZrO₂ or Al₂O₃, and a measured barrier can include trapping or be along a harder direction. The search can miss a lower form or path. A second one, with other random starts and twice the effort, moved 3 of 97 barriers by over 0.1 eV. VASP, on the same structures, came within 0.02 eV of 18 r²SCAN barriers of closed-shell defects in hosts with a gap, on average, and 0.11 at worst.", "migration_barrier_eV": {"r2SCAN": 0.32, "HSE06": 0.42}, "r2SCAN_barrier_is_for_travel": "along [0 0 1]", "directions": {"about": "These are r²SCAN's as relaxed, and those by extent count from form A. Directions and planes are in the conventional cell, and stand for their equivalents, which together may span more dimensions than one path does. All but the lowest had a lighter search, and so are upper bounds.", "r2SCAN_barriers_by_extent_of_travel_eV": {"along [0 0 1]": 0.32, "in all three dimensions": 1.67}}, "path": {"about": "Structures and energies here are r²SCAN's as relaxed, before the final single points, and energies count from form A. A letter stands for all of a form's copies by symmetry, and a hop may be taken either way. Up to five of the lowest forms are listed, with those on the path. Other atoms than those named may lie well off their sites.", "forms": {"A": {"r2SCAN_energy_eV": 0.0, "is": "In between the sites, with a displaced Si atom 3.2 Å from it. Nearest to the guest are 2 O at 1.92 Å and 2 O at 2.20 Å."}, "B": {"r2SCAN_energy_eV": 0.04, "is": "In between the sites. Nearest to the guest are 6 O at 2.03 to 2.19 Å."}, "C": {"r2SCAN_energy_eV": 0.62, "is": "In between the sites. Nearest to the guest are 6 O at 1.95 to 2.37 Å."}, "D": {"r2SCAN_energy_eV": 0.77, "is": "In between the sites. Nearest to the guest are 5 O at 1.98 to 2.29 Å."}}, "hops": [{"hop": 1, "between": ["B", "B"], "largest_moves": "In by 1.5 Å", "r2SCAN_energies_along_it_eV": [0.04, 0.18, 0.32, 0.18, 0.04], "is_the_highest": true}], "a_sequence_of_hops_that_repeats": [1], "at_the_highest_saddle": "Nearest to the guest are 4 O at 2.02 to 2.07 Å and 2 O at 2.41 Å.", "r2SCAN_top_of_the_lowest_path_found_that_passes_through_A_as_relaxed_eV": 1.28}, "r2SCAN_as_relaxed_by_sites_in_the_supercell_eV": {"96": 0.29, "324": 0.32, "96, for the larger cell's form and saddle": 0.23}, "structures": {"about": "The cells are the host's r²SCAN ones. The atoms are those within 4.5 Å of the guest, in Å from it, as r²SCAN relaxed them. The saddle needn't lie beside the lowest form.", "space_group": "I4_1/amd (141)", "conventional_cell_ang": [[6.624, 0.0, 0.0], [0.0, 6.624, 0.0], [0.0, 0.0, 5.988]], "supercell_ang": [[-9.935, 9.935, 8.982], [9.935, -9.935, 8.982], [9.935, 9.935, -8.982]], "lowest_form": ["In 0.00 0.00 0.00", "O 1.28 0.38 1.38", "O -0.39 -1.30 -1.37", "O -0.19 2.15 -0.41", "O -2.15 0.19 0.42", "O 2.24 -1.16 -1.12", "O 1.16 -2.24 1.13", "O 1.03 1.03 -2.46", "O -1.04 -1.03 2.48", "Si 1.06 2.33 -1.48", "Si -2.33 -1.06 1.50", "Zr -2.43 -1.09 -1.66", "Zr 1.08 2.43 1.67", "O -2.32 1.07 -1.91", "O -1.08 2.32 1.92", "Si 2.28 -2.29 0.01", "O 2.24 2.38 -0.39", "O -2.38 -2.25 0.40", "Zr 0.91 -1.04 -3.07", "Zr -2.39 2.38 0.01", "Zr 1.03 -0.92 3.08", "O -1.16 -0.98 -3.56", "O 0.98 1.16 3.57", "O 0.91 -3.12 -2.66", "O 3.11 -0.92 2.67", "O 4.31 0.22 0.40", "O -0.22 -4.31 -0.39", "O 3.14 2.38 1.97", "O -2.38 -3.15 -1.96", "Si -2.32 2.29 -2.98", "Si -2.30 2.31 3.00", "O 0.97 3.52 -2.56", "O -3.53 -0.97 2.57", "O 3.88 -2.21 0.52", "O 2.20 -3.89 -0.51"], "highest_saddle": ["In 0.00 0.00 0.00", "O -0.47 -1.91 -0.47", "O 1.91 0.47 0.47", "O -1.77 0.47 0.95", "O -0.47 1.77 -0.95", "O 0.47 -1.54 1.79", "O 1.54 -0.47 -1.79", "Si -1.86 1.86 0.00", "Zr 1.97 -1.97 0.00", "Si -1.75 -1.77 -1.52", "Si 1.77 1.76 1.52", "O -1.62 -0.42 -2.42", "O 0.42 1.62 2.42", "Zr -1.80 -1.85 1.58", "Zr 1.85 1.80 -1.58", "O -2.90 -1.75 -0.39", "O 1.75 2.90 0.39", "O -2.94 1.77 -1.15", "O -1.77 2.94 1.15", "Si 1.64 -1.66 -2.96", "Si 1.66 -1.64 2.96", "O -1.65 -0.47 3.36", "O 0.47 1.65 -3.36", "Zr -1.68 1.66 -3.04", "Zr -1.66 1.68 3.04", "O 2.92 -1.76 1.92", "O 1.76 -2.92 -1.92", "O 1.68 -3.87 0.44", "O 3.87 -1.68 -0.44", "O -1.73 -2.92 -2.63", "O 2.92 1.73 2.63", "O -1.65 -3.82 1.10", "O 3.82 1.65 -1.10", "O 0.42 -1.68 -4.02", "O 1.68 -0.42 4.02"]}, "warnings_in_any_run_including_those_set_aside": {"cutoff_below_recommended": "The cutoff of 420 eV is below the recommended 500 eV.", "changed_orbitals": "An atom's p, d or f electrons moved to other orbitals or atoms between two SCF runs.", "neb_end_point": "The last end point is at least 0.032 eV higher than another geometry on the same side of the energy maximum, so the barrier from this end point is underestimated."}, "run_times": ["a first look at one charge, with several r²SCAN relaxations side by side, in our DFT code (97 atoms): 197 s on 16 vCPUs (AMD EPYC).", "a stretch of the search, which is many r²SCAN relaxations and elastic bands, in our DFT code, 2 runs (97 to 325 atoms): 2,761 to 4,450 s each on 16 vCPUs (AMD EPYC).", "r²SCAN single point, in our DFT code, 2 runs (97 atoms): 21 to 22 s each on 16 vCPUs (AMD EPYC).", "r²SCAN single point, at the higher cutoff and on the finer mesh, in our DFT code, 3 runs (325 atoms): 98 to 142 s each on 16 vCPUs (AMD EPYC).", "relaxations in r²SCAN and then in HSE06, in our DFT code, 2 runs (97 atoms): 72 to 77 s each on 16 vCPUs (AMD EPYC).", "elastic bands in r²SCAN and then in HSE06, with their ends' relaxations, in our DFT code (97 atoms): 276 s on 16 vCPUs (AMD EPYC).", "HSE06 single point, in our DFT code (97 atoms): 50 s on 16 vCPUs (AMD EPYC).", "r²SCAN single points that test a closed shell against spin-polarised states, in our DFT code, 3 runs (97 to 325 atoms): 48 to 293 s each on 16 vCPUs (AMD EPYC)."]}